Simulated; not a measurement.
{"formula": "MgZrCoPt", "space_group": "F-43m", "property": "orbital make-up of the electronic states", "method": {"name": "r²SCAN, with Löwdin's projections of the states", "program": "our DFT code", "known_error": "In our tests on 61 crystals, our DFT code and VASP agreed within 0.05 eV on a centre and 1 point on a share nine times in ten, but another choice of orbitals often changes a share by 10 to 60% of itself, and typically moves a centre by 0.1 eV, or by 0.3 for an early metal's d and 0.7 for a metal's p."}, "notes": ["Our DFT code projects the states on free atoms' orbitals, made orthogonal by Löwdin's method, and our own script averages over energy, so counts and shares are approximate.", "A shell's centre is the mean energy of the middle 80% of its filled states, over all its element's atoms, and its marks are the means around their 10% and 90% points. Its count includes its share of the bonds, so a formally empty shell has one too.", "Energies are from the Fermi level, and states are counted down to −12 eV, or −17 for Zr 4d. A shell may have gaps between its marks, so its centre is a mean and needn't be a level. Weight in a distant band can pull a mark far out, and the centre too.", "Densities of states are of both spins, and are converged to about 5%, except beside narrow peaks and in dips. Those at the Fermi level are averaged over about 0.1 eV, so beside a steep edge they take in its tail.", "The rest of the states lies in shells that aren't named, such as most elements' outer s, or in no orbital, as between the atoms. Most metals' empty p shells aren't projected on, so their neighbours' counts and shares take in part of that weight.", "These states are calculated without spin–orbit coupling, which would split Pt 5d.", "The remaining notes are on the crystal's structure and ground state.", "r²SCAN puts the magnetic metals Cr, Fe and Co too low in energy beside many of their compounds, so one that has been made can seem unstable, most of all where that element is among its competing phases.", "r²SCAN can give a metal moments that are too large, or that the real one lacks, and can choose the wrong order."], "values": {"filled_shells": {"Zr 4d": {"electrons_per_atom": 3.3, "centre_eV": -2.61, "lower_mark_eV": -5.0, "upper_mark_eV": -0.5}, "Co 3d": {"electrons_per_atom": 7.9, "centre_eV": -2.02, "lower_mark_eV": -3.6, "upper_mark_eV": -1.0}, "Pt 5d": {"electrons_per_atom": 9.0, "centre_eV": -3.98, "lower_mark_eV": -4.9, "upper_mark_eV": -2.5}}, "states_at_the_fermi_level_per_eV_per_atom": 0.35, "mean_states_per_eV_per_atom_in_ranges_from_the_fermi_level": {"−1.5 to 0 eV": 0.88, "−0.3 to 0 eV": 0.36, "0 to 0.3 eV": 0.33, "0 to 1.5 eV": 0.44}, "shares_at_the_fermi_level_percent": {"Zr 4d": 38, "Co 3d": 13, "Pt 5d": 11, "the rest": 38}, "states_at_the_fermi_level_per_eV_per_atom_of_its_element": {"Zr 4d": 0.53, "Co 3d": 0.18, "Pt 5d": 0.15}}, "structure": {"cell": {"a": 6.392}, "sites": [["Mg", "4a", 0, 0, 0], ["Zr", "4b", 0.5, 0.5, 0.5], ["Co", "4c", 0.25, 0.25, 0.25], ["Pt", "4d", 0.75, 0.75, 0.75]], "relaxed_in": "r²SCAN", "starting_structure": "a calculated one from the Alexandria database"}, "ground_state": {"method": "r²SCAN", "program": "our DFT code", "energy_above_hull_meV_per_atom": 26, "magnetic_order": "antiferromagnetic"}, "notes_on_the_results": {"notes": ["Within 1.5 eV of the Fermi level the density of states, per eV and atom and averaged over about 0.1 eV, is highest (1.93) at −1.40 eV. It stays above half of that from −1.63 to −1.23 eV, which reaches beyond those 1.5 eV. Within 1.5 eV of the Fermi level it is lowest (0.31) at +0.30 eV."]}, "run_times": {"this_property": ["Our DFT code, r²SCAN single point with density of states (8 atoms, 384 k-points, 2,250-point k-mesh for the density of states, spin-polarised): 33 s on 16 vCPUs (AMD EPYC)."]}}